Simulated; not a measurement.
{"formula": "Sr2CuInO3S", "space_group": "P4/nmm", "property": "shifts of the vibrations at Γ with pressure", "method": {"name": "harmonic modes at Γ, from force constants by perturbation theory in r²SCAN, in cells with 2% less and more volume, with the shape and atoms relaxed", "program": "The DFT code, with our own scripts for the modes and their slopes", "known_error": "In our tests on 14 insulators without moments, half of 62 measured slopes, all under 10 cm⁻¹ per GPa, were met within 0.4, and nine in ten within 1.1."}, "notes": ["A Grüneisen parameter is −d ln ν/d ln V, and a slope is that times the frequency over the bulk modulus, both at zero pressure and 0 K.", "A line whose frequency is imaginary or zero is given no shift.", "Under 50 cm⁻¹ neither a Grüneisen parameter nor a slope counts as a value, since a small error in the forces can change them much.", "In our tests, two codes' Grüneisen parameters differed by up to 0.15 for lines above 170 cm⁻¹, and mostly by up to 0.4 for those from 90 to 150, and none under 90 was compared. For a line near 90 cm⁻¹ that pressure softens fast, they were −5.9 and −4.4.", "Polar modes are taken at their transverse frequencies.", "A negative frequency is an imaginary one.", "The remaining notes are on the crystal's structure and ground state.", "r²SCAN puts Cu's and Ag's filled d levels too high, so such a compound's gap is typically 0.8 to 1.5 eV too narrow, and can close."], "caution": "Some of these results are doubtful; see the notes after them.", "structure": {"origin_choice": 2, "cell": {"a": 4.09, "c": 15.518}, "sites": [["Sr", "2c", 0.25, 0.25, 0.1767], ["Sr", "2c", 0.25, 0.25, 0.4132], ["Cu", "2a", 0.75, 0.25, 0], ["In", "2c", 0.25, 0.25, 0.6998], ["O", "2c", 0.25, 0.25, 0.5651], ["O", "4f", 0.75, 0.25, 0.276], ["S", "2c", 0.25, 0.25, 0.9158]], "relaxed_in": "r²SCAN", "starting_structure": "a calculated one from the Materials Cloud three-dimensional crystals database, as copied in the data set Massive Atomic Diversity"}, "values": {"highest_mode_slope_cm-1_per_GPa": 10.6, "highest_mode_gruneisen_parameter": 1.49, "least_gruneisen_parameter_of_modes_from_50_cm-1": 0.21, "modes": [{"frequency_cm-1": -33, "symmetry": "Eu", "allowed_in": "infrared", "gruneisen_parameter": null, "slope_cm-1_per_GPa": null, "kinetic_energy_and_motion": "Sr 53%, O 44%"}, {"frequency_cm-1": 30, "symmetry": "Eg", "allowed_in": "Raman", "gruneisen_parameter": null, "slope_cm-1_per_GPa": null, "kinetic_energy_and_motion": "Sr 80%"}, {"frequency_cm-1": 43, "symmetry": "Eg", "allowed_in": "Raman", "gruneisen_parameter": null, "slope_cm-1_per_GPa": null, "kinetic_energy_and_motion": "Cu 83%"}, {"frequency_cm-1": 55, "symmetry": "Eu", "allowed_in": "infrared", "gruneisen_parameter": 4.7, "slope_cm-1_per_GPa": 2.8, "kinetic_energy_and_motion": "Cu 73%"}, {"frequency_cm-1": 60, "symmetry": "Eg", "allowed_in": "Raman", "gruneisen_parameter": 4.1, "slope_cm-1_per_GPa": 2.6, "kinetic_energy_and_motion": "Sr 43%, In 31%, O 20%"}, {"frequency_cm-1": 78, "symmetry": "A2u", "allowed_in": "infrared", "gruneisen_parameter": 2.8, "slope_cm-1_per_GPa": 2.4, "kinetic_energy_and_motion": "Cu 46%, Sr 22%, S 18%"}, {"frequency_cm-1": 93, "symmetry": "B1g", "allowed_in": "Raman", "gruneisen_parameter": 4.0, "slope_cm-1_per_GPa": 4.0, "kinetic_energy_and_motion": "Cu 100%"}, {"frequency_cm-1": 102, "symmetry": "A1g", "allowed_in": "Raman", "gruneisen_parameter": 1.7, "slope_cm-1_per_GPa": 1.9, "kinetic_energy_and_motion": "In 53%, Sr 31%"}, {"frequency_cm-1": 104, "symmetry": "Eu", "allowed_in": "infrared", "gruneisen_parameter": 1.0, "slope_cm-1_per_GPa": 1.1, "kinetic_energy_and_motion": "Sr 58%, O 34%"}, {"frequency_cm-1": 132, "symmetry": "A2u", "allowed_in": "infrared", "gruneisen_parameter": 3.5, "slope_cm-1_per_GPa": 5.0, "kinetic_energy_and_motion": "Cu 34%, S 28%, Sr 23%"}, {"frequency_cm-1": 135, "symmetry": "Eg", "allowed_in": "Raman", "gruneisen_parameter": 1.2, "slope_cm-1_per_GPa": 1.8, "kinetic_energy_and_motion": "Sr 50%, In 32%, O 18%"}, {"frequency_cm-1": 145, "symmetry": "Eu", "allowed_in": "infrared", "gruneisen_parameter": 4.8, "slope_cm-1_per_GPa": 7.5, "kinetic_energy_and_motion": "S 85%"}, {"frequency_cm-1": 151, "symmetry": "A1g", "allowed_in": "Raman", "gruneisen_parameter": 0.9, "slope_cm-1_per_GPa": 1.4, "kinetic_energy_and_motion": "Sr 67%, In 29%"}, {"frequency_cm-1": 157, "symmetry": "Eu", "allowed_in": "infrared", "gruneisen_parameter": 1.0, "slope_cm-1_per_GPa": 1.7, "kinetic_energy_and_motion": "In 44%, Sr 36%, O 20%"}, {"frequency_cm-1": 167, "symmetry": "A2u", "allowed_in": "infrared", "gruneisen_parameter": 1.6, "slope_cm-1_per_GPa": 2.9, "kinetic_energy_and_motion": "Sr 62%, In 32%"}, {"frequency_cm-1": 186, "symmetry": "B1g", "allowed_in": "Raman", "gruneisen_parameter": 1.39, "slope_cm-1_per_GPa": 2.8, "kinetic_energy_and_motion": "O 100%"}, {"frequency_cm-1": 186, "symmetry": "B2u", "allowed_in": "neither Raman nor infrared", "gruneisen_parameter": 1.39, "slope_cm-1_per_GPa": 2.8, "kinetic_energy_and_motion": "O 100%"}, {"frequency_cm-1": 187, "symmetry": "Eg", "allowed_in": "Raman", "gruneisen_parameter": 0.21, "slope_cm-1_per_GPa": 0.4, "kinetic_energy_and_motion": "O 68%, Sr 19%"}, {"frequency_cm-1": 191, "symmetry": "A2u", "allowed_in": "infrared", "gruneisen_parameter": 1.72, "slope_cm-1_per_GPa": 3.6, "kinetic_energy_and_motion": "Sr 46%, S 37%"}, {"frequency_cm-1": 199, "symmetry": "A1g", "allowed_in": "Raman", "gruneisen_parameter": 1.43, "slope_cm-1_per_GPa": 3.1, "kinetic_energy_and_motion": "Sr 91%"}, {"frequency_cm-1": 219, "symmetry": "Eg", "allowed_in": "Raman", "gruneisen_parameter": 2.69, "slope_cm-1_per_GPa": 6.4, "kinetic_energy_and_motion": "S 87%"}, {"frequency_cm-1": 263, "symmetry": "Eu", "allowed_in": "infrared", "gruneisen_parameter": 1.2, "slope_cm-1_per_GPa": 3.5, "kinetic_energy_and_motion": "O 88%"}, {"frequency_cm-1": 263, "symmetry": "Eg", "allowed_in": "Raman", "gruneisen_parameter": 1.2, "slope_cm-1_per_GPa": 3.4, "kinetic_energy_and_motion": "O 87%"}, {"frequency_cm-1": 265, "symmetry": "A1g", "allowed_in": "Raman", "gruneisen_parameter": 1.53, "slope_cm-1_per_GPa": 4.4, "kinetic_energy_and_motion": "S 96%"}, {"frequency_cm-1": 317, "symmetry": "A2u", "allowed_in": "infrared", "gruneisen_parameter": 0.62, "slope_cm-1_per_GPa": 2.1, "kinetic_energy_and_motion": "O 77%"}, {"frequency_cm-1": 396, "symmetry": "A1g", "allowed_in": "Raman", "gruneisen_parameter": 0.82, "slope_cm-1_per_GPa": 3.5, "kinetic_energy_and_motion": "O 88%"}, {"frequency_cm-1": 597, "symmetry": "A1g", "allowed_in": "Raman", "gruneisen_parameter": 0.99, "slope_cm-1_per_GPa": 6.4, "kinetic_energy_and_motion": "O 94%; stretches In–O"}, {"frequency_cm-1": 610, "symmetry": "A2u", "allowed_in": "infrared", "gruneisen_parameter": 1.09, "slope_cm-1_per_GPa": 7.2, "kinetic_energy_and_motion": "O 94%; stretches In–O"}, {"frequency_cm-1": 655, "symmetry": "Eu", "allowed_in": "infrared", "gruneisen_parameter": 1.49, "slope_cm-1_per_GPa": 10.6, "kinetic_energy_and_motion": "O 93%; stretches In–O"}, {"frequency_cm-1": 655, "symmetry": "Eg", "allowed_in": "Raman", "gruneisen_parameter": 1.49, "slope_cm-1_per_GPa": 10.6, "kinetic_energy_and_motion": "O 93%; stretches In–O"}], "bulk_modulus_GPa": 92, "percent_change_of_axes_for_1_percent_of_volume": {"a": 0.25, "c": 0.51}}, "ground_state": {"method": "r²SCAN", "program": "dft", "energy_above_hull_meV_per_atom": 68, "magnetic_order": "none"}, "notes_on_the_results": {"notes": ["The lowest frequency is too near zero to tell whether the crystal would distort, since for such a vibration a real one under 56 cm⁻¹ can't be told from an imaginary one.", "Its harmonic spectrum, by frozen waves, has a mode of 91i cm⁻¹ at M, so the crystal may distort at 0 K, and all of this is for the undistorted structure."]}, "run_times": {"this_property": ["r²SCAN relaxation in a fixed cell, 5 runs (16 atoms, 243 k-points): from 10 s (1 step) to 17 s (6 steps) on 16 vCPUs (AMD EPYC), summing to 68 s.", "r²SCAN DFPT Γ-point phonons with their ground state, 4 runs (16 atoms): from 58 s (98 k-points) to 1.8 min (324 k-points) on 16 vCPUs (AMD EPYC), summing to 6.0 min.", "Together these used 1.9 vCPU-hours."]}}